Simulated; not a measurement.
{"formula": "AcTeI", "space_group": "Pmmn", "property": "spin–orbit splittings at the band edges", "method": {"name": "r²SCAN with spin–orbit coupling", "program": "dft", "known_error": "In our tests on 11 semiconductors with no atom heavier than tellurium, r²SCAN's split-off energies were typically 5% under the measured ones (in Carrier and Wei, arXiv:cond-mat/0403409), while its gaps are usually too narrow, and its spin splittings have had only one test against measurement (Sakano et al., arXiv:1205.3005)."}, "notes": ["The bands, and so the gap, were made self-consistent with spin–orbit coupling, with no atom moved.", "The crystal has an inversion, which with time reversal keeps every level twofold, so no band's spins are split.", "Coordinates of k are in the reciprocal axes of the conventional cell.", "The remaining notes are on the crystal's structure and ground state.", "The gap in r²SCAN+rVV10 is typically 20 to 30% too narrow, by our tests.", "With spin–orbit coupling a gap in r²SCAN+rVV10 is usually too narrow, so it needn't be nearer the real one than the gap without."], "structure": {"origin_choice": 2, "cell": {"a": 4.877, "b": 6.477, "c": 8.756}, "sites": [["Ac", "2a", 0.25, 0.25, 0.164], ["Te", "2b", 0.25, 0.75, 0.0956], ["I", "2b", 0.25, 0.75, 0.5829]], "relaxed_in": "r²SCAN+rVV10", "starting_structure": "a calculated one from the Alexandria database"}, "values": {"r²SCAN_gap_without_the_coupling_eV": 2.5, "r²SCAN_gap_with_the_coupling_eV": 2.32, "valence_top_at": "zone-boundary point k = (0, 0, 0.5)", "conduction_bottom_at": "Γ", "valence_spin_splitting_meV": 0, "valence_spin_splitting_coefficient_α_eV_Å": 0, "conduction_spin_splitting_meV": 0, "conduction_spin_splitting_coefficient_α_eV_Å": 0}, "ground_state": {"method": "r²SCAN+rVV10", "program": "dft", "energy_above_hull_meV_per_atom": 96, "magnetic_order": "none"}, "notes_on_the_results": {"notes": ["Without the coupling, neither edge is a threefold level that lies clear of the other bands, so no split-off energy is given.", "The remaining notes are on the crystal's structure and ground state.", "The crystal's relaxation began in space group P2_1/m with 6 atoms in the primitive cell, and ended within 0.03 Å of the higher symmetry of space group Pmmn."]}, "run_times": {"this_property": ["r²SCAN single point, 2 runs (6 atoms): 19 s (36 k-points) and 39 s (144 k-points) on 4 vCPUs (Intel Xeon).", "r²SCAN single point with band energies, 2 runs (6 atoms, 36 k-points): 17 s (bands at 10 k-points) and 50 s (bands at 97 k-points) on 4 vCPUs (Intel Xeon).", "r²SCAN+SOC single point with band energies (6 atoms, 36 k-points, with a search for the band edges over many further k-points): 5.6 min on 16 vCPUs (Intel Xeon).", "Together these used 98 vCPU-minutes."]}}